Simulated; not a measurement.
{"formula": "Zr10NiSnSb4", "space_group": "I422", "property": "Bader charges", "method": {"name": "r²SCAN, with Bader's analysis of the density", "program": "our DFT code", "known_error": "In our tests on over 100 crystals, our DFT code's and VASP's mean charges of an element differed by 0.01 e in the median, and by about 0.3 e at most, in perchlorates, where our DFT code's match a calculation with all the electrons."}, "notes": ["Sites are numbered by element in the order of the structure's list, and are given only where an element's atoms differ by 0.05 e or more.", "A Bader charge is not an oxidation state: in a salt it's usually smaller, and in an alloy it also counts how the atoms share the space.", "Our own script averages the atoms' charges, and gives any maximum of the density on a bond between two like atoms of a non-metal or metalloid to those atoms.", "Electrons between the atoms, as in an electride, count as an atom's unless the density has a maximum there.", "The values leave out spin–orbit coupling."], "caution": "The crystal's structure or ground state is in some doubt; see the notes after the results.", "values": {"mean_charges_e": {"Zr": 1.0, "Ni": -1.56, "Sn": -1.5, "Sb": -1.73}, "charges_of_unlike_sites_e": {"Zr1": 0.79, "Zr2": 1.05}, "mean_basin_volumes_Å3": {"Zr": 17.7, "Ni": 20.3, "Sn": 26.4, "Sb": 30.4}}, "structure": {"cell": {"a": 11.153, "c": 5.545}, "sites": [["Zr", "4c", 0, 0.5, 0], ["Zr", "16k", 0.0769, 0.2156, 0.2423], ["Ni", "2a", 0, 0, 0], ["Sn", "2b", 0, 0, 0.5], ["Sb", "8j", 0.1632, 0.6632, 0.25]], "relaxed_in": "r²SCAN", "starting_structure": "a calculated one from the Materials Project"}, "ground_state": {"method": "r²SCAN", "program": "our DFT code", "energy_above_hull_meV_per_atom": 21, "magnetic_order": "antiferromagnetic", "kind_of_order_is_decided_in_this_method": false}, "notes_on_the_results": {"notes": ["The remaining notes are on the crystal's structure and ground state.", "The magnetic order is undecided, since the lowest states are too close to rank with confidence. Only some starts reach its moments, and DFT often gives such a metal moments that the real one lacks, so this one's may not be real."]}, "run_times": {"this_property": ["Our DFT code, r²SCAN single point with Bader charges (32 atoms, 180 k-points, spin-polarised): 10 min on 16 vCPUs (AMD EPYC)."]}}